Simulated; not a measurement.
{"molecule": "AlH3(AsH3)", "what": "The cross section and rate for the ionisation of (arsine)trihydridoaluminium by electrons, with its polarisability, in the gas", "formula": "H6AlAs", "ligands": {"AsH3": "arsine"}, "about": "Each species is calculated as one molecule in vacuum, in its lowest form found. Molecules are chosen to fill series, and some have never been made.", "series": ["The ions of MH3(AsH3), in the gas", "The ions of Al(AsH3)X3, in the gas", "The ions of AlH3L (L neutral), in the gas", "The ions of AlHₙ(AsH3), in the gas"], "method": {"structure": "The lowest form found of the neutral, a singlet, from starts that the learned potential OrbMol-v2 proposed. It was relaxed in ωB97X-D3(BJ), in PySCF.", "cross_section": "The binary-encounter-Bethe (BEB) model of Kim and Rudd (Phys. Rev. A 50, 3954), a formula with no fitted constant, on the binding and kinetic energies of Hartree–Fock orbitals from PySCF 2.15.1. Those are in def2-TZVP. The level with the largest share (97%) of the orbital that ωB97X-D3(BJ)'s ion lacks is moved to ωB97M-V's vertical ionisation energy, as is any that lies above that, and the others keep Hartree–Fock's energies, which are often too deep. The rates depend strongly on those levels, so they're rougher than the peak. It's the total over all the ions that a collision gives, but leaves out excitation followed by autoionisation. Orbitals of like energies are listed together. Atoms beyond Ne have that basis uncontracted, and SBKJC core potentials, after Huo and Kim (Chem. Phys. Lett. 319, 576). Ionisation from those cores is left out.", "on_G₀W₀'s_levels": "The same sum, on ωB97X-D3(BJ)'s orbitals in that basis, with their binding energies from PySCF's G₀W₀ (density-fitted, by analytic continuation), and with no level moved. Each estimates a band of the photoelectron spectrum, without spin–orbit coupling, though beyond about 20 eV a real band often breaks up into satellites. Levels that DFT puts deeper than 40 eV only keep DFT's energies, and are marked so. A level's make-up is Löwdin's, in the free atoms' orbitals.", "dipole_and_polarisability": "ωB97M-V without its VV10 term, in PySCF, with all electrons in x2c-TZVPPall and diffuse functions. The polarisability is the electronic part alone, from the dipole in small static fields."}, "checks_against_measurements": ["On 13 measured peak cross sections of main-group molecules (etchants, CO2 and halides of Si, Ga, Ge and Sn), BEB on Hartree–Fock's levels is off by a mean of 1.54 Å² (20.6%), and it misses the limits that were set beforehand (20% in values, 50% in their differences, and 85% of those with the right sign). Its mean signed error is -9.8%, and its largest is 3.71 Å². Its differences between related molecules are 38% off, and 10 of the 11 that are clearly not zero have the right sign. On those 13, BEB on G₀W₀'s levels is off by 22.7%, and misses the limits too. On 7 more (alcohols, oxides of nitrogen and C2H2), which are too few to judge, the two are off by 12.5% and 20.6%, or 16.1% and 19.5% with a rough value for SiMe4.", "The rates, and the cross sections away from the peak, aren't checked.", "On 240 measured photoelectron bands up to 20 eV, of 50 small closed-shell molecules with no metal (matched in order), G₀W₀ is off by a mean of 0.24 eV (1.6%) and at most 1.0 eV, which passes the limit of 3% that was set beforehand. On 58 measured first bands of closed shells, many with heavy atoms, G₀W₀ is off by a mean of 0.15 eV (1.3%) and at most 0.5 eV, which passes the limit of 3% that was set beforehand. Radicals' aren't checked.", "On 16 measured polarisabilities (of hydrides, halides, three metallocenes and OsO4), ωB97M-V is off by a mean of 0.31 Å³ (3.6%), which passes the limit of 6% that was set beforehand, as do its trends. It had no case like this one, so this counts as unchecked."], "vertical_ionisation_energy_eV": {"ωB97M-V": 10.33, "PBE0-D3(BJ)": 10.07, "r²SCAN-D4": 9.93, "B2GP-PLYP-D3(BJ)": 10.28, "CCSD(T)": 10.41}, "Hartree–Fock_orbitals_[binding_eV,kinetic_eV,electrons]": [[11.0, 12.5, 4, "moved to the ionisation energy"], [11.5, 13.9, 2], [15.0, 14.9, 4], [15.4, 8.3, 2], [24.4, 9.7, 2]], "BEB_cross_section_Å²": {"12 eV": 0.72, "15 eV": 2.21, "20 eV": 4.96, "30 eV": 8.07, "50 eV": 9.76, "70 eV": 9.64, "100 eV": 8.81, "200 eV": 6.37, "500 eV": 3.48, "1000 eV": 2.05}, "its_peak": {"eV": 56, "Å²": 9.81}, "BEB_rate_coefficient_for_Maxwellian_electrons_m³_per_s": {"kT = 2 eV": {"value": 3.6e-16, "with_the_methods'_highest_and_lowest_ionisation_energies": [3.5e-16, 4.5e-16]}, "kT = 3 eV": {"value": 2.9e-15, "with_the_methods'_highest_and_lowest_ionisation_energies": [2.8e-15, 3.4e-15]}, "kT = 5 eV": {"value": 1.8e-14, "with_the_methods'_highest_and_lowest_ionisation_energies": [1.7e-14, 1.9e-14]}, "kT = 10 eV": {"value": 8.3e-14, "with_the_methods'_highest_and_lowest_ionisation_energies": [8.2e-14, 8.8e-14]}}, "on_G₀W₀'s_levels": {"G₀W₀_levels_[binding_eV,kinetic_eV,electrons,make-up]": [[10.6, 12.6, 4, "67% H 1s, 30% Al 3p"], [11.2, 13.8, 2, "45% As 4p, 30% H 1s"], [14.5, 15.0, 4, "51% H 1s, 46% As 4p"], [14.6, 8.3, 2, "39% H 1s, 37% Al 3s"], [22.1, 9.8, 2, "60% As 4s, 33% H 1s"]], "BEB_cross_section_Å²": {"12 eV": 0.608, "15 eV": 2.17, "20 eV": 5.03, "30 eV": 8.27, "50 eV": 10.0, "70 eV": 9.87, "100 eV": 9.01, "200 eV": 6.51, "500 eV": 3.55, "1000 eV": 2.09}, "its_peak": {"eV": 56, "Å²": 10.1}, "BEB_rate_coefficient_for_Maxwellian_electrons_m³_per_s": {"kT = 2 eV": 3.3e-16, "kT = 3 eV": 2.8e-15, "kT = 5 eV": 1.8e-14, "kT = 10 eV": 8.4e-14}, "agreement": "Its first level, at 10.62 eV, is 3% above ωB97M-V's vertical ionisation energy. Its peak is 2% above that on Hartree–Fock's levels, and its rate at kT = 3 eV is 4% below theirs."}, "in_ωB97M-V": {"dipole_moment_D": 3.8, "mean_polarisability_Å³": 10.2}, "atoms_in_ωB97X-D3(BJ)_Å": "Al 0.000 0.000 0.000; H 0.021 -1.562 -0.315; H -0.792 0.968 -0.988; H 1.162 0.613 0.901; As -1.812 -0.089 1.859; H -2.234 1.182 2.540; H -3.180 -0.614 1.530; H -1.564 -0.912 3.091", "run_times": ["ωB97X-D3(BJ) relaxations of a neutral species, with its vibrations, and its single points in four functionals and with spin–orbit coupling, and its ions at that structure, its Hartree–Fock orbitals and its dipole in small fields, in PySCF (8 atoms): 190 s on 4 vCPUs (Intel Xeon).", "ωB97X-D3(BJ) single points of a neutral and its cation, with the neutral's Hartree–Fock orbitals and G0W0 levels, in PySCF (8 atoms): 37 s on 4 vCPUs (Intel Xeon)."]}